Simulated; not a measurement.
{"formula": "C12H8Ag3N3O7", "space_group": "P-1", "property": "refractive index and optical absorption", "method": {"name": "r²SCAN+rVV10 by independent particles, moved to HSE06's gap, without excitons, local fields, phonons or spin–orbit coupling", "program": "dft", "known_error": "In our tests on 54 crystals with direct gaps over 1.2 eV, it missed the refractive index measured below the gap by 3% on average, while Abbe numbers were about a quarter too high, and absorption near the edge was often only half the measured."}, "notes": ["Local fields would lower the index and the absorption most for light polarised perpendicular to its layers. In our tests on four layered semiconductors, that index less the one within the layers was 0.2 to 0.6 too high, so a large birefringence may be half the real one, and a small one many times too small or of the wrong sign.", "The onsets share the error of HSE06's gap. In our tests on 80 compounds of Cu or Ag, HSE06 missed the measured gap by 0.35 eV on average, and was usually too narrow.", "Coordinates of k are in the reciprocal axes of the conventional cell.", "The remaining notes are on the crystal's structure and ground state.", "r²SCAN+rVV10 puts Cu's and Ag's filled d levels too high, so such a compound's gap is typically 0.6 to 1.1 eV too narrow, and can close."], "structure": {"cell": {"a": 7.91, "b": 10.168, "c": 10.408, "alpha": 64.44, "beta": 71.38, "gamma": 82.15}, "sites": [["Ag", "2i", 0.0117, 0.369, 0.4746], ["Ag", "2i", 0.2504, 0.1224, 0.5019], ["Ag", "2i", 0.3616, 0.3882, 0.5131], ["C", "2i", -0.0022, 0.0793, 0.2023], ["C", "2i", 0.0288, 0.8161, 0.0455], ["C", "2i", 0.0466, 0.2678, 0.7893], ["C", "2i", 0.0699, 0.1615, 0.0513], ["C", "2i", 0.1963, 0.8801, 0.986], ["C", "2i", 0.2285, 0.3609, 0.1887], ["C", "2i", 0.2414, 0.5356, 0.923], ["C", "2i", 0.2592, 0.9625, 0.8339], ["C", "2i", 0.3099, 0.4169, 0.0226], ["C", "2i", 0.33, 0.5847, 0.7723], ["C", "2i", 0.457, 0.5953, 0.1861], ["C", "2i", 0.462, 0.3502, 0.9657], ["O", "2i", 0.0569, 0.7152, 0.2866], ["O", "2i", 0.1023, 0.4339, 0.2357], ["O", "2i", 0.14, 0.8752, 0.4901], ["O", "2i", 0.2064, 0.3088, 0.7425], ["O", "2i", 0.2982, 0.2469, 0.2647], ["O", "2i", 0.3315, 0.7207, 0.4303], ["O", "2i", 0.4235, 0.9072, 0.4407], ["N", "2i", 0.1642, 0.9828, 0.7409], ["N", "2i", 0.2982, 0.8351, 0.4526], ["N", "2i", 0.4793, 0.5221, 0.7178], ["H", "2i", 0.0704, 0.0601, 0.2812], ["H", "2i", 0.1223, 0.5904, 0.9618], ["H", "2i", 0.2029, 0.2058, 1.0079], ["H", "2i", 0.274, 0.8692, 0.0588], ["H", "2i", 0.2795, 0.6775, 0.6931], ["H", "2i", 0.3364, 0.6434, 0.2335], ["H", "2i", 0.388, 1.0159, 0.7829], ["H", "2i", 0.4828, 0.7421, 0.9583]], "relaxed_in": "r²SCAN+rVV10", "starting_structure": "a measured one from the Crystallography Open Database"}, "values": {"refractive_index_at_long_wavelengths": 1.85, "electronic_permittivity": 3.44, "refractive_index_at_589_nm": 1.91, "refractive_index_at_589_nm_by_polarisation": {"at 11° from b": 1.81, "at 22° from a": 1.93, "at 41° from c": 1.98}, "birefringence_at_long_wavelengths": 0.161, "birefringence_at_589_nm": 0.174, "abbe_number": 21, "onset_of_direct_absorption_at_1_per_μm_eV": 3.26, "onset_above_band_gap_eV": 0.09, "onset_of_direct_absorption_at_10_per_μm_eV": 4.7, "direct_absorption_at_589_nm_per_μm": 0, "efficiency_of_an_ideal_solar_cell_0.5_μm_thick_by_direct_absorption_percent": 2.2}, "ground_state": {"method": "r²SCAN+rVV10", "program": "dft", "energy_above_hull_meV_per_atom": 361, "magnetic_order": "none"}, "notes_on_the_results": {"notes": ["Every transition is moved up by 1.18 eV, which makes the least direct gap 3.21 eV, as in HSE06. The band gap in HSE06 is 3.17 eV, and without phonons nothing is absorbed between the two.", "The transition across r²SCAN+rVV10's least direct gap, at the zone-boundary point k = (0.5, 0.5, 0.5), is forbidden or nearly so: its Kane energy 2|p|²/m is under 0.01 eV. The first transition at that point whose mean Kane energy is 1 eV or more lies 2.13 eV higher.", "Some polarisation reaches 1 per μm at 3.23 eV, and at 3.67 eV all of them do, a spread of 0.44 eV. The first polarisation lies at 22° from b and the last at 14° from c, 51° apart.", "Up to 10 eV, the mean ε₂, smoothed by 0.1 eV, has peaks of 0.26 at 3.6 eV, 3.6 at 5.2 eV and 5.0 at 6.7 eV.", "Sunlight (AM1.5G) offers 1.2 mA/cm² above the band gap of 3.17 eV, of which a film 500 nm thick on a mirror, with no reflection at its front, absorbs 0.9. With only the radiative loss of a perfect absorber with that gap, a film's efficiency would be 2.2%.", "The remaining notes are on the crystal's structure and ground state.", "Its volume ends 6% smaller than in the measured structure from which it began. The calculation leaves out thermal and zero-point expansion."]}, "run_times": {"this_property": ["HSE06 single point with band energies (66 atoms, 12 k-points, bands at 4 k-points): 39 s on 32 vCPUs (AMD EPYC).", "r²SCAN+rVV10 single point with independent-particle optics (66 atoms, 36 k-points, 337 bands, k·p interpolation between the k-points): 84 s on 16 vCPUs (AMD EPYC).", "r²SCAN+rVV10 single point with independent-particle optics (66 atoms, 36 k-points, 1 k-point for the optics, 87 empty bands): 58 s on 16 vCPUs (AMD EPYC).", "Together these used 59 vCPU-minutes."]}}